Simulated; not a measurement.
{"material": "amorphous Al₂SiO₅", "defect": "Cr in place of Al", "method": "These results are calculated by density functional theory, in the hybrid HSE06 unless a key names another functional. The film is modelled by 6 periodic cells, with no surface, which were chosen from 8 for a low energy, a wide gap and few dangling bonds. First the learned potential PET-MAD-S 1.6 quenched them from the melt at about 70 K/ps, with springs to keep hot anions from pairing. r²SCAN then aged each by keeping whichever of over 100 local disturbances lowered it, and r²SCAN+rVV10 relaxed it to zero stress. Plain r²SCAN then relaxed its atoms once more. Each site is a random Al atom of a cell. The film only relaxes about the defect, and isn't melted or annealed with it, so an impurity that was there during growth may be bonded otherwise. Our plane-wave PAW DFT code relaxed each charge at fixed volume and spin, first in r²SCAN (500 eV) from distorted starts and from the neighbouring charges' structures, and then in HSE06 (450 eV) from the best of those, at the k-point (¼, ¼, ¼), with Γ too for the band edges. Spin–orbit coupling and zero-point motion are left out. Charged cells have Kumagai and Oba's correction, and vertical levels that of Gake et al., both in our own code, with the film's dielectric constants from perturbation theory in r²SCAN, at Γ in one to three of its cells.", "known_error": "In our tests, mostly on vacancies, H and main-group guests in oxides and nitrides, a site's thermodynamic level in HSE06 moved by 0.05 eV in VASP at the same structures (root mean square), by 0.2 in a cell four times as large, and by 0.2 with 60% more starts, which moved a mean of six sites by 0.1. Most hardly moved, and a few by 1 eV or more. Those starts moved HSE06's vertical levels by 0.4 eV, and formation energies in both HSE06 and r²SCAN by 0.2, apart from two sites in Si₃N₄. Where we compared them, HSE06's gaps of such cells lay from about 1.5 eV under measured ones (SiO₂ and AlN) to about 1 over (Nb₂O₅), so whether a level near an edge is in a real film's gap isn't settled.", "check_against_measurements": "In HSE06, eleven vertical levels in amorphous oxides were 0.9 eV from measured absorption, photoemission and detrapping energies (root mean square), which misses our bar of 0.6, though an absorption also has the attraction that these leave out. The error in a change was 1.2 eV, against 2.1 for predicting none. HSE06's thermodynamic levels in two silicate glasses failed against redox potentials in melts: under 80% of pairs were in order, and changes were worse than predicting none. A melt compensates each charge and these cells don't, and the errors follow the defect's charge, by about 1 eV for each unit.", "warnings": ["Some of these results are doubtful; see the notes after them."], "definitions": "A level is the Fermi level at which two relaxed charges are equal in energy, whatever barrier lies between them. A vertical level keeps the atoms of its first charge, and has no attraction between electron and hole. Each method's edges are its own highest filled and lowest empty levels of the same cell with nothing added. They can be tail states, and they and the film's own traps can lie on the miscoordinated atoms that a fast quench leaves. U is the level at which a charge gains an electron less that at which it loses one. It is given only at sites where every carrier is on or beside the defect, and the spin on the Cr changes in both steps with no bond between anions made or broken, so its mean needn't be the difference of the mean levels. A carrier counts as spread if under about half of it lies in a sphere of 15 atoms' volume. So small a cell can't hold a shallow, hydrogen-like state. A state with no unpaired electron is spin-restricted. Each method has its own state of each charge, which is the lowest that it found, except that one with a spread carrier has to be 0.7 eV lower to count, and one with a carrier trapped elsewhere 0.5 eV. Charges that weren't tried can be lower, as the film itself can trap further carriers. A bond is any contact within 0.45 Å of the covalent radii's sum that no third atom bridges at over 80°. Formation energies have the Fermi level at the method's own valence edge, and exchange atoms with bcc Cr and fcc Al. They leave out what the glass itself gained, where undoing the defect shows a gain. If the Cr held all the change, its formal valence would be the charge plus 3. An atom's spin or share is that in its Voronoi cell.", "charges_tried": ["+2", "+1", "0", "−1"], "charges_left_out_as_too_large_for_the_cell": ["+3"], "site": "5 of 6", "place_angstrom": [2.98, 5.96, 4.7], "bonds_of_the_Al_that_was_there_in_r2scan": "O at 1.70, O at 1.74, O at 1.77, O at 1.78 Å", "the_host_cells_atoms_by_number_of_bonds_in_r2scan": {"Al": {"4": 16, "5": 10, "6": 2}, "O": {"2": 27, "3": 42, "4": 1}, "Si": {"4": 12, "5": 2}}, "structure_before_relaxing_made_from_the_r2scan_host": {"lattice_angstrom": [[11.009, -0.311, -0.228], [-0.307, 11.011, 0.206], [-0.23, 0.211, 10.823]], "positions_angstrom": {"Al1": [6.0, 6.7, 10.81], "Al2": [8.06, 6.81, 1.91], "Al3": [0.37, 4.8, 1.29], "Al4": [4.64, 6.06, 7.25], "Al5": [0.9, 2.07, 6.9], "Al6": [4.63, 9.27, 8.98], "Al7": [7.12, 8.75, 8.77], "Al8": [1.11, 8.43, 4.56], "Al9": [6.62, 0.71, 7.56], "Al10": [6.3, 3.85, 6.67], "Al11": [0.59, 6.85, 8.9], "Al12": [0.05, 7.91, 0.75], "Al13": [3.4, 9.08, 6.55], "Al14": [-0.31, 6.62, 5.74], "Al15": [2.68, 6.53, 0.57], "Al16": [4.84, 7.39, 2.57], "Al17": [1.22, 1.0, 9.64], "Al18": [4.71, 1.25, 10.15], "Al19": [0.21, 3.63, 4.38], "Al20": [6.1, 2.86, 4.04], "Al21": [9.0, 5.83, 9.9], "Al22": [4.12, 9.52, 1.2], "Al23": [1.09, 2.27, 1.63], "Al24": [0.47, 10.27, 6.88], "Al25": [3.29, 3.5, 5.77], "Al26": [4.14, 1.19, 2.29], "Al27": [9.71, 8.65, 3.17], "O28": [5.08, 4.39, 8.02], "O29": [6.64, 10.28, 4.28], "O30": [3.37, 5.22, 1.55], "O31": [9.57, 10.31, 3.63], "O32": [1.33, 3.64, 0.29], "O33": [3.64, 7.84, 1.3], "O34": [0.73, 3.86, 2.71], "O35": [11.27, 4.82, 8.83], "O36": [3.42, 10.2, 7.92], "O37": [9.53, 7.81, 12.54], "O38": [-0.74, 7.38, 10.05], "O39": [7.59, 7.9, 7.38], "O40": [7.44, 3.87, 5.0], "O41": [5.1, 1.23, 8.37], "O42": [0.92, 9.38, 3.14], "O43": [0.21, 7.14, 7.27], "O44": [4.15, 7.03, 4.07], "O45": [3.03, 1.08, 9.53], "O46": [4.92, 1.11, 3.83], "O47": [6.05, 10.01, 8.21], "O48": [10.23, 1.93, 3.92], "O49": [1.41, 6.71, 4.77], "O50": [5.23, 3.67, 2.74], "O51": [3.39, 5.31, 6.29], "O52": [10.36, 1.86, 0.96], "O53": [8.44, 0.55, 7.99], "O54": [6.32, 5.76, 6.58], "O55": [4.77, 2.99, 10.34], "O56": [8.71, 6.09, 5.76], "O57": [4.83, 5.66, 10.19], "O58": [2.82, 4.45, 9.2], "O59": [7.4, 10.8, 1.78], "O60": [1.57, 0.4, 7.8], "O61": [1.4, 3.33, 5.67], "O62": [1.69, 9.21, 6.05], "O63": [8.33, 5.56, 3.1], "O64": [8.27, 5.51, 8.35], "O65": [9.5, 4.51, 11.1], "O66": [4.2, 7.79, 7.51], "O67": [3.07, 4.32, 4.02], "O68": [7.25, 2.01, 3.01], "O69": [2.05, 7.24, 9.79], "O70": [1.07, 2.61, 8.75], "O71": [1.05, 0.82, 2.86], "O72": [1.0, 6.44, 1.28], "O73": [7.39, 2.65, 7.45], "O74": [6.27, 0.85, 5.9], "O75": [1.58, 0.84, 0.61], "O76": [9.24, 2.78, 9.27], "O77": [4.27, 9.83, 5.28], "O78": [5.08, 3.29, 5.51], "O79": [5.79, 8.08, 9.75], "O80": [0.28, 11.6, 5.72], "O81": [7.87, 8.38, 2.93], "O82": [10.21, 4.68, 4.69], "O83": [-0.73, 11.54, 9.81], "O84": [3.08, 2.0, 6.83], "O85": [10.14, 2.19, 6.81], "O86": [8.45, 9.37, 9.63], "O87": [7.81, 2.2, 0.4], "O88": [6.2, 6.7, 1.74], "O89": [7.98, 6.28, 0.12], "O90": [10.38, 7.8, 4.56], "O91": [9.98, 9.68, 7.44], "O92": [5.42, 9.14, 2.36], "O93": [0.95, 9.41, 0.73], "O94": [3.01, 2.53, 2.1], "O95": [3.02, 10.62, 2.09], "O96": [5.51, 1.0, 1.14], "O97": [4.38, 10.29, 10.47], "Si98": [3.69, 4.0, 2.53], "Si99": [7.77, 6.37, 7.09], "Si100": [7.14, 1.33, 1.6], "Si101": [8.93, 2.17, 7.82], "Si102": [6.91, 9.68, 2.84], "Si103": [8.55, 4.94, 4.53], "Si104": [4.4, 4.27, 9.52], "Si105": [9.3, 10.37, 8.72], "Si106": [1.29, 10.52, 1.91], "Si107": [3.41, 0.83, 7.93], "Si108": [1.3, 4.02, 9.49], "Si109": [9.34, 2.64, 0.05], "Si110": [5.34, 10.96, 4.97], "Si111": [10.85, 0.48, 3.82], "Cr112": [2.98, 5.96, 4.7]}}, "gap_in_hse06_ev": 5.68, "gap_in_r2scan_ev": 4.56, "levels": [{"charges": "+2/+1", "above_valence_edge_in_hse06_ev": 0.66, "below_conduction_edge_in_hse06_ev": 5.02, "above_valence_edge_in_r2scan_ev": 0.3}, {"charges": "+1/0", "above_valence_edge_in_hse06_ev": 2.37, "below_conduction_edge_in_hse06_ev": 3.31, "above_valence_edge_in_r2scan_ev": 1.92}, {"charges": "0/−1", "above_valence_edge_in_hse06_ev": 4.37, "below_conduction_edge_in_hse06_ev": 1.31, "above_valence_edge_in_r2scan_ev": 3.58}], "vertical_levels": [{"from_charge": "+2", "to_charge": "+1", "above_valence_edge_in_hse06_ev": 2.71, "below_conduction_edge_in_hse06_ev": 2.97}, {"from_charge": "+1", "to_charge": "+2", "above_valence_edge_in_hse06_ev": -0.91, "below_conduction_edge_in_hse06_ev": 6.59, "notes_on_hse06": ["Here it lies within the valence band."]}, {"from_charge": "+1", "to_charge": "0", "above_valence_edge_in_hse06_ev": 4.52, "below_conduction_edge_in_hse06_ev": 1.16}, {"from_charge": "0", "to_charge": "+1", "above_valence_edge_in_hse06_ev": 0.61, "below_conduction_edge_in_hse06_ev": 5.08}, {"from_charge": "0", "to_charge": "−1", "above_valence_edge_in_hse06_ev": 5.75, "below_conduction_edge_in_hse06_ev": -0.06, "notes_on_hse06": ["Here it lies within the conduction band."]}, {"from_charge": "−1", "to_charge": "0", "above_valence_edge_in_hse06_ev": 2.34, "below_conduction_edge_in_hse06_ev": 3.34}], "u_by_charge_in_hse06_ev": {"+1": 1.71, "0": 2.0}, "states_in_hse06": [{"charge": "+2", "unpaired_electrons": 1, "carriers": "on or beside the defect", "lowest_of_the_charges_tried_at_fermi_levels": "below 0.66 eV", "formation_energy_in_r2scan_ev": 1.39, "correction_included_in_hse06_ev": 1.08, "bonds_of_the_added_Cr": "O at 1.56, O at 1.68, O at 1.74, O at 1.79 Å", "atoms_with_most_spin": [{"atom": "Cr112", "spin": 0.98}], "unpaired_electrons_tried_in_either_method": [1, 3], "starts": {"HSE06": 1, "r²SCAN": 19}, "largest_force_ev_per_angstrom": 0.023, "relaxed_positions_of_atoms_that_moved_over_0.15_angstrom": {"Al1": [6.11, 6.58, 10.46], "Al2": [8.12, 6.79, 1.71], "Al4": [4.68, 6.3, 7.52], "Al5": [0.78, 2.32, 6.83], "Al8": [1.18, 8.62, 4.69], "Al10": [6.19, 3.75, 6.48], "Al13": [3.25, 9.1, 6.43], "Al14": [-0.65, 6.6, 5.83], "Al16": [5.0, 7.2, 2.34], "Al18": [4.77, 0.94, 10.19], "Al19": [0.35, 3.77, 4.36], "Al20": [5.95, 2.95, 3.84], "Al21": [9.21, 5.72, 9.77], "Al24": [0.25, 10.41, 7.01], "Al25": [3.41, 3.48, 6.29], "O28": [4.7, 3.66, 7.75], "O30": [3.54, 5.19, 1.03], "O31": [9.74, 10.25, 3.87], "O40": [7.26, 3.95, 4.83], "O41": [5.72, 1.39, 8.91], "O43": [0.31, 7.0, 7.14], "O44": [4.69, 6.48, 3.89], "O48": [10.38, 2.03, 3.95], "O49": [2.71, 7.82, 5.09], "O50": [5.25, 3.77, 2.45], "O51": [3.54, 5.47, 6.36], "O53": [8.44, 0.72, 7.96], "O54": [6.22, 5.59, 6.83], "O55": [4.51, 3.44, 10.65], "O56": [8.52, 6.09, 5.65], "O57": [5.03, 5.65, 9.28], "O58": [2.7, 4.49, 9.01], "O60": [1.46, 0.15, 8.13], "O61": [1.56, 3.52, 5.72], "O62": [1.46, 9.48, 6.2], "O64": [8.5, 5.44, 8.21], "O66": [4.15, 7.96, 7.54], "O67": [2.01, 5.58, 4.09], "O73": [7.44, 2.88, 7.33], "O74": [6.13, 0.97, 6.02], "O77": [4.15, 10.0, 5.28], "O78": [4.89, 3.41, 5.28], "O80": [0.23, 11.82, 5.94], "O83": [-0.85, 11.63, 9.93], "O84": [2.89, 1.85, 6.9], "O85": [10.11, 2.48, 6.81], "O86": [8.31, 9.49, 9.67], "O88": [6.27, 6.59, 1.39], "O89": [8.08, 6.21, -0.11], "O90": [10.59, 7.56, 4.42], "O91": [9.77, 9.76, 7.51], "O92": [5.46, 8.98, 2.36], "O94": [3.14, 2.5, 1.83], "O97": [4.27, 10.13, 10.48], "Si98": [4.14, 3.74, 1.33], "Si101": [8.88, 2.36, 7.8], "Si103": [8.46, 4.93, 4.38], "Si104": [4.27, 4.16, 9.23], "Si105": [9.17, 10.52, 8.8], "Si107": [3.02, 0.67, 7.98], "Cr112": [3.28, 6.2, 4.75]}}, {"charge": "+1", "unpaired_electrons": 2, "carriers": "on or beside the defect", "lowest_of_the_charges_tried_at_fermi_levels": "above 0.66 eV and below 2.37 eV", "formation_energy_in_r2scan_ev": 1.69, "correction_included_in_hse06_ev": 0.36, "bonds_of_the_added_Cr": "O at 1.68, O at 1.70, O at 1.79, O at 1.81 Å", "atoms_with_most_spin": [{"atom": "Cr112", "spin": 1.83}], "other_minima": [{"uncorrected_energy_over_this_in_hse06_ev": 0.2, "unpaired_electrons": 2}], "unpaired_electrons_tried_in_either_method": [0, 2], "starts": {"HSE06": 2, "r²SCAN": 17}, "largest_force_ev_per_angstrom": 0.023, "relaxed_positions_of_atoms_that_moved_over_0.15_angstrom": {"Al1": [6.1, 6.62, 10.55], "Al2": [8.12, 6.77, 1.75], "Al4": [4.63, 6.07, 7.56], "Al14": [-0.64, 6.65, 5.87], "Al16": [5.01, 7.3, 2.37], "Al21": [9.16, 5.77, 9.79], "O28": [4.83, 3.97, 7.81], "O43": [0.31, 7.01, 7.19], "O44": [4.84, 6.73, 3.99], "O49": [2.11, 7.11, 4.37], "O54": [6.26, 5.63, 6.81], "O56": [8.53, 6.15, 5.68], "O57": [5.05, 5.67, 9.49], "O64": [8.47, 5.44, 8.23], "O88": [6.26, 6.57, 1.47], "O89": [8.07, 6.25, -0.07], "O90": [10.49, 7.63, 4.46], "Si104": [4.39, 4.14, 9.35], "Cr112": [3.41, 6.08, 4.64]}}, {"charge": "0", "unpaired_electrons": 3, "carriers": "on or beside the defect", "lowest_of_the_charges_tried_at_fermi_levels": "above 2.37 eV and below 4.37 eV", "formation_energy_in_r2scan_ev": 3.62, "bonds_of_the_added_Cr": "O at 1.76, O at 1.83, O at 1.84, O at 1.95 Å", "atoms_with_most_spin": [{"atom": "Cr112", "spin": 2.76}], "other_minima": [{"uncorrected_energy_over_this_in_hse06_ev": 0.36, "unpaired_electrons": 3}], "unpaired_electrons_tried_in_either_method": [1, 3], "starts": {"HSE06": 2, "r²SCAN": 17}, "largest_force_ev_per_angstrom": 0.007, "relaxed_positions_of_atoms_that_moved_over_0.15_angstrom": {"Al1": [6.13, 6.65, 10.52], "Al2": [8.16, 6.79, 1.72], "Al4": [4.59, 6.05, 7.57], "Al8": [1.24, 8.61, 4.65], "Al13": [3.25, 8.94, 6.43], "Al14": [-0.64, 6.62, 5.86], "Al16": [5.07, 7.31, 2.38], "Al20": [6.07, 2.68, 4.04], "Al21": [9.21, 5.79, 9.76], "Al24": [0.33, 10.46, 6.95], "Al26": [4.25, 1.32, 2.26], "Al27": [9.89, 8.58, 3.11], "O28": [4.87, 3.99, 7.86], "O30": [3.5, 5.17, 1.48], "O31": [9.67, 10.16, 3.83], "O38": [-0.62, 7.45, 9.96], "O43": [0.32, 7.0, 7.19], "O44": [4.92, 6.56, 3.88], "O49": [2.71, 7.78, 5.01], "O50": [5.13, 3.28, 2.62], "O54": [6.25, 5.66, 6.82], "O56": [8.52, 6.18, 5.64], "O57": [5.05, 5.66, 9.55], "O62": [1.47, 9.43, 6.17], "O64": [8.51, 5.49, 8.19], "O74": [6.4, 0.86, 5.81], "O80": [0.24, 11.77, 5.79], "O81": [7.99, 8.34, 2.84], "O88": [6.32, 6.62, 1.43], "O89": [8.11, 6.27, -0.11], "O90": [10.65, 7.5, 4.38], "O91": [9.86, 9.76, 7.48], "O92": [5.55, 9.07, 2.24], "Si103": [8.45, 4.96, 4.42], "Si104": [4.41, 4.13, 9.38], "Cr112": [3.41, 6.12, 4.69]}}, {"charge": "−1", "unpaired_electrons": 4, "carriers": "on or beside the defect", "lowest_of_the_charges_tried_at_fermi_levels": "above 4.37 eV", "formation_energy_in_r2scan_ev": 7.2, "correction_included_in_hse06_ev": 0.16, "bonds_of_the_added_Cr": "O at 1.82, O at 1.94, O at 1.94, O at 2.16 Å", "atoms_with_most_spin": [{"atom": "Cr112", "spin": 3.46}, {"atom": "Al13", "spin": 0.1, "from_the_added_atom_angstrom": 3.1, "bonds": "O at 1.71, O at 1.80, O at 1.81, O at 1.81 Å"}], "unpaired_electrons_tried_in_either_method": [0, 2, 4], "starts": {"HSE06": 1, "r²SCAN": 24}, "largest_force_ev_per_angstrom": 0.02, "relaxed_positions_of_atoms_that_moved_over_0.15_angstrom": {"Al1": [6.07, 6.65, 10.59], "Al4": [4.61, 6.05, 7.57], "Al16": [4.95, 7.34, 2.41], "Al26": [4.21, 1.35, 2.27], "O28": [4.97, 3.95, 7.9], "O44": [4.71, 6.89, 3.98], "O50": [5.11, 3.36, 2.64], "O51": [3.38, 5.33, 6.51], "O54": [6.27, 5.66, 6.82], "O57": [5.03, 5.69, 9.56], "O64": [8.41, 5.45, 8.3], "O66": [4.19, 7.84, 7.66], "O88": [6.22, 6.6, 1.5], "O92": [5.47, 9.11, 2.21], "Si104": [4.43, 4.13, 9.39], "Cr112": [3.21, 6.37, 4.88]}}], "notes_on_the_results": {"warnings": ["HSE06 often shares a hole between two O in silica, as at five of our six sites of Al there, where spin resonance finds it on one."]}}